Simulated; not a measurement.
{"material": "amorphous As₁₉Se₄₇Te₃₄", "nominal_atomic_percent": {"As": 19.0, "Se": 47.0, "Te": 34.0}, "how_its_cells_were_made": "A learned potential (a NEP) cooled 6 melts of about 100 atoms (starting temperature 1200 K) at 0.7 K/ps, under 0.3 GPa, and another, PET-MAD, annealed them. VASP, in r²SCAN+rVV10 without spin, then relaxed each glass's atoms and volume at 0 K. The melts were cooled under a load, which was chosen to bring six trial glasses near their measured densities. So fast a quench leaves more disorder than a real glass has, and the composition may really crystallise or unmix.", "cell": "Number 1 of 6. One cell's values scatter about the glass's.", "atoms_in_the_cell": {"As": 18, "Se": 46, "Te": 33}, "structure": {"method": "A learned potential's quench, last relaxed in r²SCAN+rVV10 by our DFT code.", "cubic_cell_side_angstrom": 14.658, "positions_angstrom": {"As": [[11.33, 10.34, 8.02], [10.29, 4.69, 10.28], [7.83, 8.97, 12.04], [7.07, 12.84, 11.47], [3.13, 0.71, 3.07], [13.21, 3.28, 12.21], [1.67, 7.44, 3.69], [4.58, 7.94, 7.95], [3.51, 12.9, 7.71], [7.39, 7.51, 1.06], [9.49, 2.74, 13.11], [0.67, 14.4, 6.87], [3.73, 4.62, 3.9], [13.76, 8.5, 10.13], [9.09, 5.75, 3.98], [6.89, 2.62, 3.93], [10.55, 6.84, 7.19], [13.87, 6.69, 13.48]], "Se": [[7.63, 13.72, 6.02], [3.97, 7.79, 2.99], [5.97, 4.78, 4.69], [5.44, 1.17, 5.15], [2.87, 6.21, 5.53], [8.48, 11.49, 10.03], [6.01, 12.75, 2.77], [8.56, 2.61, 5.74], [14.31, 2.06, 13.92], [1.05, 0.74, 1.83], [3.34, 4.37, 11.85], [1.44, 9.74, 4.18], [7.11, 7.69, 10.11], [2.38, 8.72, 7.64], [4.5, 11.19, 6.24], [9.11, 5.2, 8.22], [8.27, 3.92, 11.35], [11.2, 2.71, 9.14], [2.87, 1.09, 9.4], [8.01, 6.93, 13.46], [10.03, 8.51, 8.87], [8.38, 3.54, 0.49], [1.21, 12.23, 7.84], [4.27, 11.79, 9.73], [5.11, 1.91, 9.17], [14.45, 6.49, 1.14], [2.99, 11.67, 13.31], [0.3, 3.11, 4.83], [13.17, 6.2, 9.75], [13.07, 0.18, 7.45], [0.31, 13.57, 4.64], [11.78, 7.78, 13.77], [9.58, 6.87, 1.89], [3.83, 8.84, 0.91], [5.67, 9.83, 12.57], [8.85, 7.54, 5.62], [11.35, 4.28, 13.4], [7.94, 0.43, 11.2], [4.7, 7.76, 10.39], [12.7, 12.68, 1.69], [13.57, 9.42, 7.94], [7.91, 12.81, 13.74], [2.58, 13.24, 4.16], [11.36, 5.15, 4.43], [5.92, 10.02, 7.67], [8.16, 9.83, 1.19]], "Te": [[11.06, 11.64, 10.39], [11.76, 13.76, 14.23], [4.49, 2.78, 1.02], [11.68, 13.75, 5.37], [0.85, 12.37, 14.56], [5.8, 0.5, 0.15], [5.78, 1.45, 12.1], [2.78, 5.14, 9.57], [1.49, 1.8, 12.03], [0.89, 8.8, 13.21], [9.72, 13.26, 7.31], [3.08, 13.47, 11.33], [1.71, 8.85, 10.29], [8.73, 14.54, 2.08], [10.12, 12.26, 3.1], [0.03, 3.04, 2.32], [1.89, 5.05, 0.72], [14.1, 5.5, 7.48], [7.5, 11.63, 4.44], [4.94, 4.13, 7.93], [12.05, 1.19, 11.03], [2.91, 2.34, 5.24], [0.83, 3.35, 8.44], [10.79, 2.58, 4.61], [13.83, 11.07, 12.79], [6.19, 11.15, 0.21], [0.24, 14.31, 10.74], [12.23, 9.83, 0.68], [11.79, 8.8, 3.35], [13.61, 10.51, 4.48], [3.48, 6.87, 13.77], [10.96, 1.23, 1.18], [6.21, 4.69, 14.45]]}}, "density": {"method": "The volume that VASP's r²SCAN+rVV10 gave after the learned potential's quench.", "known_error": "It was about 4% under the measured density in 32 chalcogenide glasses and films.", "g_per_cm3": 4.85}, "thermal_conductivity": {"method": "Calculated by the harmonic theory of Allen and Feldman, in r²SCAN+rVV10 without spin, by our plane-wave PAW DFT code. That relaxed the cell's atoms again at its volume, to 0.003 eV/Å, and found its force constants by perturbation theory, at 300 eV and Γ. They were interpolated to 4×4×4 wavevectors, with the long-ranged forces of the Born charges. A mode's diffusivity sums its couplings to the others by the heat flux, and we gave that sum's delta function a Gaussian's standard deviation of 0.32 meV, which is four spacings of the lower half of the modes. The modes have Bose–Einstein statistics, and the structure is frozen at every temperature. Anharmonicity, the long free paths of sound waves, any electrons' heat and a film's interfaces are left out.", "known_error": "It usually reads low, and it failed its check on changes. For about 35 chalcogenide glasses and films at room temperature, it gave a median of about 0.75 of the measured value, and 0.6 to 1.15 for eight in ten. Most bulk selenides read about 0.7, as did Ge₂Sb₂Te₅, the best-measured film, while one laboratory's films and two Te-rich glasses mostly read high. It followed the changes among bulk Ge–Ga–Se glasses, but among like tellurides it did worse than assuming none. Other temperatures are unchecked, and many such glasses soften or crystallise below 600 K.", "cautions": ["Some of these results are doubtful; see the notes after them."], "at_300_k_w_per_m_k": 0.133, "along_x_y_and_z_at_300_k_w_per_m_k": [0.124, 0.138, 0.138], "by_temperature_w_per_m_k": {"100 K": 0.124, "150 K": 0.129, "200 K": 0.132, "250 K": 0.133, "300 K": 0.133, "400 K": 0.134, "500 K": 0.134, "600 K": 0.134}, "notes_on_the_results": {"cautions": ["In this cell, some interpolated modes away from Γ are imaginary, and are left out."]}}, "dielectric_response": {"method": "Perturbation theory in r²SCAN+rVV10 by our DFT code, on one shifted k-point, with the ions' part from the harmonic modes at Γ. One soft mode can dominate that part in a cell.", "known_error": "These weren't checked against measurements, and defect levels in a quenched cell's gap can inflate them. In 99 chalcogenide cells the electronic constant was a median 6% above that of a method in VASP, and the static one 9%. In this cell, the program warned that the k-points may be too few for this response.", "electronic_dielectric_constant": 11.9, "static_dielectric_constant": 28.0, "mean_born_charges_e": {"As": 1.75, "Se": -1.24, "Te": 0.77}}, "run_times": ["r²SCAN+rVV10 relaxation, perturbation theory with a field and Allen–Feldman sums in our DFT code (97 atoms): 1,101 s on 16 vCPUs (AMD EPYC)."]}